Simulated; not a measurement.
{"formula": "Pd6Ag3Ge", "space_group": "P2_1/m", "property": "plasma frequency and Fermi velocity", "method": {"name": "r²SCAN", "program": "The DFT code and BoltzTraP2 26.3.1", "known_error": "In our tests on 28 metals, its plasma frequencies missed the measured ones by 13% in the median and were mostly too high, most of all in the magnets Fe and FeSn, at 1.7 and 2.6 times the measured."}, "notes": ["BoltzTraP2 interpolated the bands from 10463 irreducible k-points. The sums over the Fermi surface are at 300 K, without spin–orbit coupling. The plasma frequency is Drude's, unscreened. All electrons are taken to have one mean free path λ, which isn't calculated. Correlations that make electrons heavier are left out."], "values": {"plasma_frequency_eV": 4.07, "rms_fermi_velocity_1e5_m_per_s": 5.16, "resistivity_times_mean_free_path_1e-16_ohm_m2": 16.9, "lowest_plasma_frequency_eV": 3.92, "highest_plasma_frequency_eV": 4.16, "resistivity_times_mean_free_path_along_best_axis_1e-16_ohm_m2": 16.3, "resistivity_times_mean_free_path_along_worst_axis_1e-16_ohm_m2": 17.7}, "structure": {"cell": {"a": 8.64, "b": 4.049, "c": 8.992, "beta": 95.56}, "sites": [["Pd", "2e", 0.0418, 0.25, 0.3909], ["Pd", "2e", 0.1621, 0.25, 0.6826], ["Pd", "2e", 0.2295, 0.25, 0.9853], ["Pd", "2e", 0.4544, 0.25, 0.5962], ["Pd", "2e", 0.6425, 0.25, 0.2081], ["Pd", "2e", 0.8994, 0.25, 0.8455], ["Ag", "2e", 0.3349, 0.25, 0.2881], ["Ag", "2e", 0.5587, 0.25, 0.9027], ["Ag", "2e", 0.7537, 0.25, 0.517], ["Ge", "2e", 0.911, 0.25, 0.1374]], "relaxed_in": "r²SCAN", "starting_structure": "a calculated one from the Alexandria database"}, "ground_state": {"method": "r²SCAN", "program": "dft", "energy_above_hull_meV_per_atom": 19, "magnetic_order": "none"}, "notes_on_the_results": {"notes": ["The plasma frequency is 4.16 eV at 15° from [101], 4.14 along b and 3.92 at 13° from [10−1], with a root mean square of 4.07. On their own k-mesh, these sums have 0.37 states per eV and atom at the Fermi level.", "The resistivity times λ is 16.3 × 10⁻¹⁶ Ω m² along b, 16.8 at 5° from a and 17.7 at 5° from the normal to the ab plane, with a harmonic mean of 16.9."]}, "run_times": {"this_property": ["r²SCAN single point with band energies, 39 runs (20 atoms, 150 k-points): from 31 s (bands at 482 k-points) to 2.0 min (bands at 523 k-points) on 16 vCPUs, summing to 46 min.", "BoltzTraP2, band interpolation and Boltzmann transport, 4 runs (20 atoms, 10 bands): from 4 s (77 irreducible k-points) to 10 s (1,332 irreducible k-points) on 4 vCPUs (AMD EPYC), summing to 26 s.", "BoltzTraP2, band interpolation and Boltzmann transport, 2 runs (20 atoms, 10 bands): 34 s (3,856 irreducible k-points) and 5.2 min (10,463 irreducible k-points) on 32 vCPUs (AMD EPYC).", "Together these used 15 vCPU-hours."]}}